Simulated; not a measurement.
{"formula": "Co2MnSn", "space_group": "Fm-3m", "property": "relaxed structure and ground state", "method": {"name": "PBE0", "program": "dft", "in_general": "The crystal is relaxed with density functional theory in a plane-wave PAW code, using PBE0, a hybrid functional with a quarter of exact exchange, with spin. DFT starts from a learned potential's guess (PET-MAD or PET-OMat) where that lies near the starting structure, and from the starting structure too where the guess goes far. A few collinear magnetic orders are tried wherever a moment survives, and the relaxation keeps the starting symmetry unless such an order lowers it. All this is at 0 K, for perfectly ordered crystals, without zero-point energy, spin–orbit coupling, a Hubbard U or long-range dispersion forces. Here r²SCAN relaxes each crystal first and searches its magnetic orders. PBE0 then relaxes it again on a coarser k-mesh, and its energy is corrected to the usual mesh by the change that r²SCAN shows between the two. In HSE06, where we tested it, that leaves an error of about 2 meV per atom in an insulator, and up to 20 in a metal. Where both functionals give a crystal no moments and a gap of over 0.15 eV, and r²SCAN shows that the coarser mesh displaces its structure, that is corrected in the same way.", "caveats": ["In a magnetic alloy or element, PBE0 has several states of the d orbitals, and one of lower symmetry may lie below this one. In our tests in HSE06 one did in four of eight such metals, by 0.04 to 0.21 eV per atom. Opposed spins can themselves lower the symmetry and reach such a state, so the difference between the two orders may be off by as much.", "The hcp Co that was compared keeps the crystal's symmetry. In our tests in HSE06, a state of its d orbitals with lower symmetry lay up to 0.11 eV per atom below that, though still above fcc Co."]}, "notes": ["In a magnetic alloy or element, PBE0 has several states of the d orbitals, and one of lower symmetry may lie below this one. In our tests in HSE06 one did in four of eight such metals, by 0.04 to 0.21 eV per atom. Opposed spins can themselves lower the symmetry and reach such a state, so the difference between the two orders may be off by as much.", "PBE0 began from r²SCAN's result, and ran on a coarser k-mesh. Its energy is corrected to the usual mesh by the change that r²SCAN shows between the two, which in a metal leaves it uncertain by 5 to 20 meV per atom.", "The hcp Co that was compared keeps the crystal's symmetry. In our tests in HSE06, a state of its d orbitals with lower symmetry lay up to 0.11 eV per atom below that, though still above fcc Co."], "values": {"volume_Å3_per_atom": 14.57, "density_g_per_cm3": 8.31, "formation_energy_eV_per_atom": -0.162, "band_gap_eV": 0.0, "magnetic_order": "antiferromagnetic", "net_spin_moment_μB_per_formula_unit": 0.0, "largest_atomic_spin_moment_μB": 4.03}, "structure": {"cell": {"a": 6.154}, "sites": [["Co", "8c", 0.25, 0.25, 0.25], ["Mn", "4a", 0, 0, 0], ["Sn", "4b", 0.5, 0.5, 0.5]], "relaxed_in": "PBE0", "starting_structure": "a measured one from the Crystallography Open Database", "before_relaxation": {"space_group": "Fm-3m", "cell": {"a": 6.01}, "sites": [["Co", "8c", 0.25, 0.25, 0.25], ["Mn", "4a", 0, 0, 0], ["Sn", "4b", 0.5, 0.5, 0.5]]}}, "measured": ["Measured at an unlisted temperature: a = 6.010 Å (Monatshefte für Chemie 107, 977, 1976; COD 1525316). The relaxed volume is 7.4% larger."], "notes_on_the_results": {"notes": ["Relaxed Co₂MnSn: space group Fm-3m, 4 atoms in the primitive cell, 14.57 Å³ per atom, 8.31 g/cm³", "Neighbours: Co has 4 Mn at 2.66 Å, 4 Sn at 2.66 Å and 6 Co at 3.08 Å. Mn has 8 Co at 2.66 Å and 6 Sn at 3.08 Å. Sn has 8 Co at 2.66 Å and 6 Mn at 3.08 Å.", "Formation energy: −0.162 eV per atom, from ferromagnetic fcc Co (space group Fm-3m; PBE0 puts this form 130 meV per atom lower than hcp Co), antiferromagnetic δ-Mn (space group Im-3m, not its usual form) and grey Sn (space group Fd-3m).", "Magnetism: antiferromagnetic, with no net moment. Spins are opposed in 1/4 of the Co–Mn pairs at 2.66 Å and in half of the Co–Co pairs at 3.08 Å. The moments within atomic spheres, whose radii are about 0.4 of each atom's shortest bond and so grow with it, are Co ±1.75, Mn ±4.03 μB. r²SCAN searched the magnetic orders from eight collinear starts, and its best with opposed spins was then relaxed in PBE0, as were parallel spins. In PBE0 it lies 82 meV per Co or Mn atom below them, give or take 27 on these k-meshes. In r²SCAN itself, the best order with opposed spins lies 103 meV per Co or Mn atom above parallel spins.", "This order strains the crystal by up to 0.7%, which is averaged out in the structure above.", "r²SCAN had relaxed the crystal to 13.17 Å³ per atom.", "Band gap (PBE0): none, so it is a metal."]}, "run_times": {"this_calculation": ["r²SCAN single point, 13 runs (spin-polarised): from 5 s (4 atoms, 8×8×8 k-mesh) to 1.8 min (8 atoms, 432 k-points, light settings) on 4 vCPUs, summing to 5.3 min.", "r²SCAN single point, 3 runs (spin-polarised): from 10 s (16 atoms, 216 k-points, light settings) to 21 s (16 atoms, 400 k-points) on 16 vCPUs (AMD EPYC), summing to 41 s.", "r²SCAN relaxation (4 atoms, 9×9×9 k-mesh, spin-polarised, 3 steps): 25 s on 4 vCPUs (Intel Xeon).", "r²SCAN relaxation, 4 runs (spin-polarised): from 15 s (8 atoms, 392 k-points, 5 steps) to 1.9 min (16 atoms, 200 k-points, 8 steps) on 16 vCPUs, summing to 3.9 min.", "PBE0 single point, 6 runs (spin-polarised): from 56 s (4 atoms, 8×8×8 k-mesh) to 8.7 min (8 atoms, 256 k-points) on 16 vCPUs, summing to 19 min.", "PBE0 relaxation, 2 runs (spin-polarised): 3.3 min (4 atoms, 8×8×8 k-mesh, 4 steps) and 14 min (8 atoms, 256 k-points, 5 steps) on 16 vCPUs (AMD EPYC).", "Together these used 11 vCPU-hours."]}}